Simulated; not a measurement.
{"formula": "Rb6HgO2", "space_group": "P-31m", "property": "orbital make-up of the electronic states", "method": {"name": "r²SCAN+rVV10, with Löwdin's projections of the states", "program": "our DFT code", "known_error": "In our tests on 61 crystals, our DFT code and VASP agreed within 0.05 eV on a centre and 1 point on a share nine times in ten, but another choice of orbitals often changes a share by 10 to 60% of itself, and typically moves a centre by 0.1 eV, or by 0.3 for an early metal's d and 0.7 for a metal's p."}, "notes": ["Our DFT code projects the states on free atoms' orbitals, made orthogonal by Löwdin's method, and our own script averages over energy, so counts and shares are approximate.", "A shell's centre is the mean energy of the middle 80% of its filled states, over all its element's atoms, and its marks are the means around their 10% and 90% points. Its count includes its share of the bonds, so a formally empty shell has one too.", "What a shell has below the lowest energy that is counted, as in the 2s bands of N, O and F, is left out, so its count can be short.", "Energies are from the Fermi level, and states are counted down to −12 eV, or −17 for Rb 4p and Hg 5d. A shell may have gaps between its marks, so its centre is a mean and needn't be a level. Weight in a distant band can pull a mark far out, and the centre too.", "Densities of states are of both spins, and are converged to about 5%, except beside narrow peaks and in dips. Those at the Fermi level are averaged over about 0.1 eV, so beside a steep edge they take in its tail.", "The empty d shell of Rb isn't projected on, though those of Ca, Sr and Ba are. So the other atoms' figures take in part of that weight, and can read up to about a fifth higher than they would beside one of those three.", "These states are calculated without spin–orbit coupling, which would split Hg 5d and Rb 4p."], "caution": "Some of these results are doubtful; see the notes after them.", "values": {"filled_shells": {"Rb 4p": {"electrons_per_atom": 6.0, "centre_eV": -12.22, "lower_mark_eV": -12.6, "upper_mark_eV": -11.9}, "Hg 5d": {"electrons_per_atom": 10.0, "centre_eV": -7.79, "lower_mark_eV": -7.8, "upper_mark_eV": -7.8}, "O 2p": {"electrons_per_atom": 5.3, "centre_eV": -1.41, "lower_mark_eV": -1.6, "upper_mark_eV": -1.2}}, "states_at_the_fermi_level_per_eV_per_atom": 0.43, "mean_states_per_eV_per_atom_in_ranges_from_the_fermi_level": {"−1.5 to 0 eV": 0.8, "−0.3 to 0 eV": 0.69, "0 to 0.3 eV": 0.48, "0 to 1.5 eV": 0.38}, "shares_at_the_fermi_level_percent": {"O 2p": 8, "the rest": 92}, "states_at_the_fermi_level_per_eV_per_atom_of_its_element": {"Hg 5d": 0.0, "O 2p": 0.15}}, "structure": {"cell": {"a": 7.301, "c": 7.963}, "sites": [["Rb", "6k", 0.397, 0, 0.3033], ["Hg", "1a", 0, 0, 0], ["O", "2d", "1/3", "2/3", 0.5]], "relaxed_in": "r²SCAN+rVV10", "starting_structure": "a calculated one from the Alexandria database"}, "ground_state": {"method": "r²SCAN+rVV10", "program": "our DFT code", "energy_above_hull_meV_per_atom": 54, "magnetic_order": "none"}, "notes_on_the_results": {"notes": ["Within 1.5 eV of the Fermi level the density of states, per eV and atom and averaged over about 0.1 eV, is highest (3.51) at −1.45 eV. It stays above half of that from −1.58 to −1.27 eV, which reaches beyond those 1.5 eV. Unaveraged, it is under 0.002, as in a gap or a very light band, from about −1.09 to −0.59 eV.", "The rest of the states lies in shells that aren't named, such as most elements' outer s, or in no orbital, as between the atoms. At the Fermi level it is so large that the named shells are a poor description. Most metals' empty p shells aren't projected on, so their neighbours' counts and shares take in part of that weight."]}, "run_times": {"this_property": ["Our DFT code, r²SCAN+rVV10 single point with density of states (9 atoms, 180 k-points, 1,089-point k-mesh for the density of states): 20 s on 16 vCPUs (Intel Xeon)."]}}